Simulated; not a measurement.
{"formula": "CdSnAsP", "space_group": "Cc", "property": "orbital make-up of the electronic states", "method": {"name": "r²SCAN+rVV10, with Löwdin's projections of the states", "program": "our DFT code", "known_error": "In our tests on 61 crystals, our DFT code and VASP agreed within 0.05 eV on a centre and 1 point on a share nine times in ten, but another choice of orbitals often changes a share by 10 to 60% of itself, and typically moves a centre by 0.1 eV, or by 0.3 for an early metal's d and 0.7 for a metal's p."}, "notes": ["Our DFT code projects the states on free atoms' orbitals, made orthogonal by Löwdin's method, and our own script averages over energy, so counts and shares are approximate.", "A shell's centre is the mean energy of the middle 80% of its filled states, over all its element's atoms, and its marks are the means around their 10% and 90% points. Its count includes its share of the bonds, so a formally empty shell has one too.", "In our tests against measurement (in arXiv:1505.05245 and arXiv:2007.11150), r²SCAN put the d states of Zn and Cd 1.6 to 3.2 eV too high.", "Energies are from the valence-band top, and states are counted down to −17 eV. A shell may have gaps between its marks, so its centre is a mean and needn't be a level. Weight in a distant band can pull a mark far out, and the centre too.", "The shares of the highest filled and the lowest empty state are means over any states that are degenerate with them. Those within 0.3 eV can differ, since a flatter band nearby can outweigh that state.", "These states are calculated without spin–orbit coupling, which would split Sn 5p."], "caution": "Some of these results are doubtful; see the notes after them.", "structure": {"cell": {"a": 8.501, "b": 8.502, "c": 7.228, "beta": 125.65}, "sites": [["Cd", "4a", 0, 0.1354, 0], ["Sn", "4a", 0.0113, 0.3777, 0.5008], ["As", "4a", 0.1341, 0.1243, 0.7497], ["P", "4a", 0.1296, 0.3808, 0.2514]], "relaxed_in": "r²SCAN+rVV10", "starting_structure": "a calculated one from the Open Quantum Materials Database"}, "values": {"filled_shells": {"Cd 4d": {"electrons_per_atom": 10.0, "centre_eV": -8.48, "lower_mark_eV": -8.8, "upper_mark_eV": -8.1}, "Sn 5s": {"electrons_per_atom": 1.3, "centre_eV": -8.26, "lower_mark_eV": -12.1, "upper_mark_eV": -5.1}, "Sn 5p": {"electrons_per_atom": 2.2, "centre_eV": null, "lower_mark_eV": null, "upper_mark_eV": -1.8}, "As 4s": {"electrons_per_atom": 1.7, "centre_eV": -10.71, "lower_mark_eV": -12.1, "upper_mark_eV": -5.3}, "As 4p": {"electrons_per_atom": 4.0, "centre_eV": -2.5, "lower_mark_eV": -6.1, "upper_mark_eV": -0.7}, "P 3p": {"electrons_per_atom": 4.1, "centre_eV": -2.77, "lower_mark_eV": -6.4, "upper_mark_eV": -0.9}}, "shares_within_0.3_eV_of_the_valence_band_top_percent": {"As 4p": 49, "P 3p": 40, "Cd 4d": 3, "Sn 5p": 3, "the rest": 5}, "shares_within_0.3_eV_of_the_conduction_band_bottom_percent": {"Sn 5s": 22, "As 4p": 15, "As 4s": 12, "P 3p": 9, "the rest": 41}, "shares_of_the_highest_filled_state_percent": {"As 4p": 51, "P 3p": 40, "Cd 4d": 3, "Sn 5p": 2, "the rest": 3}, "shares_of_the_lowest_empty_state_percent": {"Sn 5s": 25, "As 4s": 14, "As 4p": 10, "P 3p": 3, "the rest": 48}}, "ground_state": {"method": "r²SCAN+rVV10", "program": "our DFT code", "energy_above_hull_meV_per_atom": 2, "magnetic_order": "none"}, "notes_on_the_results": {"notes": ["Part of Sn 5p lies far down, among the s bands, which pull its lower mark down to −11.0 eV, and can pull its centre too, which comes out at −4.68 eV, so neither is given as a value.", "At the conduction-band bottom the band is so light that few k-points lie near it, so the shares within 0.3 eV of it may be off by 10 points.", "The rest of the states lies in shells that aren't named, such as most elements' outer s, or in no orbital, as between the atoms. At the conduction-band bottom it is so large that the named shells are a poor description. Most metals' empty p shells aren't projected on, so their neighbours' counts and shares take in part of that weight.", "The remaining notes are on the crystal's structure and ground state.", "In r²SCAN+rVV10, a gap as narrow as this crystal's is often half the real one, or less."]}, "run_times": {"this_property": ["Our DFT code, r²SCAN+rVV10 single point with density of states (8 atoms, 180 k-points, 1,210-point k-mesh for the density of states): 42 s on 16 vCPUs (AMD EPYC)."]}}